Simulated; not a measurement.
{"formula": "KN3", "space_group": "I4/mcm", "property": "the electronic and static permittivities, Born charges and optical vibrations at Γ", "method": {"name": "the dielectric response, starting from the crystal as relaxed in HSE06", "program": "our DFT code", "run_in": "HSE06", "as_run": ["Our DFT code calculated the response to a field and the vibrations at Γ by perturbation theory in HSE06, for the relaxed crystal."], "by_quantity": ["birefringence: HSE06, of the electrons alone, at long wavelengths; in size", "refractive index: HSE06, of the electrons alone, at long wavelengths"], "in_general": "Perturbation theory gives the electronic permittivity and, except in most magnets, the Born charges. Where it can't take the ground state's functional, another stands in. Harmonic vibrations give the ions' part. Against measurements, r²SCAN's electronic permittivity was typically 5% off (HSE06's 2%), at worst 31% high or 66% low, and the top frequency 3%. Across 120 crystals, r²SCAN's static permittivity was typically 4% off below 20, and 21% above. Our DFT code gives the electrons' response and force constants. A repeat uses VASP. Our own scripts take slopes where runs give only forces or Berry phases, impose symmetry and sum rules, find the modes, and apply Gonze and Lee's formulas."}, "notes": ["Our DFT code calculated the response to a field and the vibrations at Γ by perturbation theory in HSE06, for the relaxed crystal."], "structure": {"cell": {"a": 6.16, "c": 7.178}, "sites": [["K", "4a", 0, 0, 0.25], ["N", "4d", 0, 0.5, 0], ["N", "8h", 0.1341, 0.6341, 0]], "relaxed_in": "HSE06", "starting_structure": "a measured one from the Crystallography Open Database"}, "values": {"electronic_permittivity": 2.4, "static_permittivity": 6.0, "refractive_index": 1.548, "birefringence": 0.217, "lowest_optical_vibration_at_Γ_in_cm⁻¹": 91, "highest_vibration_at_Γ_without_the_longitudinal_shift_in_cm⁻¹": 2149, "highest_vibration_at_Γ_with_the_longitudinal_shift_in_cm⁻¹": 2218}, "notes_on_the_results": {"notes": ["Electronic permittivity ε∞, with the ions held: 2.62 in the plane of a and b and 1.96 along c, with a mean of 2.40. Well below the gap and above the vibrations, the mean gives a refractive index of 1.548, and the birefringence is 0.217, with the lower index for a field along c.", "Born charges in e, as means over directions: K +1.21, N1 +1.35 (principal values −0.06, 0.00 and +4.11), N2 −1.28 (principal values −2.67, −0.63 and −0.55).", "Static permittivity, with the ions free and the cell held: 6.33 in the plane of a and b and 5.25 along c, with a mean of 5.97. Of the 3.57 that the ions add to the mean, 2.26 comes from the vibration at 127 cm⁻¹ (kinetic energy 52% N and 48% K) and 1.09 from that at 121 cm⁻¹ (52% K and 48% N). The polar vibrations' mean frequency, weighted by what each adds and taken over inverse squares, is 128 cm⁻¹.", "Optical vibrations at Γ, without the longitudinal shift, in cm⁻¹: 91, 103 (×2), 121*, 127* (×2), 139 (×2), 140, 146, 151* (×2), 198, 687*, 693* (×2), 693, 1416, 1417, 2149* (×2). Those marked * are infrared-active. The lowest one's kinetic energy is 100% N, and the highest one's 100% N. With the field that a long polar wave brings, the highest frequency in any direction is 2218 cm⁻¹."]}, "run_times": {"this_calculation": ["Our DFT code, HSE06 DFPT Γ-point phonons with their ground state (8 atoms, 4×4×4 k-mesh): 2.8 min on 16 vCPUs (AMD EPYC).", "Our DFT code, HSE06 single point (8 atoms, 16 k-points): 6 s on 16 vCPUs (AMD EPYC).", "Our DFT code, HSE06 DFPT permittivity and Born charges with their ground state (8 atoms, 16 k-points, 32-point k-mesh for the field's response in a reduced basis, 3×3×3 k-mesh for the exact exchange in that response): 6.3 min on 16 vCPUs (AMD EPYC).", "Together these used 2.5 vCPU-hours."]}}